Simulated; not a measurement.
{"formula": "Y6Pd2O", "space_group": "P2_1/c", "property": "magnetic ground state among collinear orders", "method": {"name": "r²SCAN", "program": "dft", "known_error": "On metals with no moment on V to Ni or in an f shell in our tests, it told rightly whether a magnet has a net moment or is an antiferromagnet in 4 of 7, gave moments to 7 of 18 that have no magnetic order, and made weak magnets' moments several times too large. Its competing phases and elements may have used any of our builds. Put on one zero, their energies agreed within 0.13 meV per atom in nine of ten, but about one magnetic run in fifty ended in another state."}, "notes": ["The moments are spins alone, and a site's is that within a sphere whose radius is about 0.4 of its atom's shortest bond.", "A label such as Y1 counts that element's sites, in the structure's order."], "caution": "Some of these results are doubtful; see the notes after them.", "values": {"magnetic_order": "ferromagnetic", "kind_of_order_is_decided_in_this_method": false, "net_moment_μB_per_formula_unit": 1.1, "magnetisation_T": 0.059, "site_moments_μB": {"Y1": 0.04, "Y2": 0.04, "Y3": 0.04, "Pd": 0.03}, "spin_polarisation_at_fermi_level_percent": -1, "list_of_orders": [{"order": "parallel spins", "energy_meV_per_magnetic_atom": 0}, {"order": "no moments", "energy_meV_per_magnetic_atom": 6.3}]}, "structure": {"cell": {"a": 6.428, "b": 6.993, "c": 11.436, "beta": 122.06}, "sites": [["Y", "4e", 0.1172, 0.0293, 0.2427], ["Y", "4e", 0.2345, 0.685, 0.0607], ["Y", "4e", 0.3695, 0.1782, 0.0577], ["Pd", "4e", 0.3088, 0.103, 0.7571], ["O", "2a", 0, 0, 0]], "relaxed_in": "r²SCAN", "starting_structure": "a calculated one from the Alexandria database"}, "ground_state": {"method": "r²SCAN", "program": "dft", "energy_above_hull_meV_per_atom": 26}, "notes_on_the_results": {"notes": ["By their coarse meshes of k-points, the list's energies can be several meV off.", "The polarisation is averaged over about 0.1 eV, and is negative since it favours the minority spin.", "The magnetic order is undecided, since the lowest states are too close to rank with confidence. One of them has no moments, and the values are for another. The pairs that O bridges at over 140° are Y–O–Y at 4.88 to 5.10 Å (180°). DFT often gives a metal weak moments that the real one lacks, so this one's may not be real.", "No state is clearly lower than this one, of those found from ten collinear starts. The list's distances and energies, per Y or Pd atom, are from rougher runs with fewer k-points, on the structure relaxed from parallel spins. With the two compared states relaxed and with the full k-points, the best other state lies 3.9 meV per Y or Pd atom higher. Most of the moment lies outside the spheres of the atoms that count as magnetic, so these energies aren't couplings between those atoms' spins. One rougher run, whose opposed spins are slight within the atomic spheres, ended 1.3 meV per Y or Pd atom above parallel spins, and isn't counted among the other states."]}}